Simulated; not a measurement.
{"reaction": "SnMe3(NMe2) → SnMe3 + NMe2", "what": "Loss of NMe2 from (dimethylamido)trimethyltin as a radical, in the gas", "ligands": {"Me": "methyl", "NMe2": "dimethylamido"}, "about": "Each species is calculated as one uncharged molecule in vacuum, in its lowest form found, whatever its form in a real solid, liquid or vapour. Molecules are chosen to fill series, and some have never been made.", "series": ["Loss of NMe2 from MMe3(NMe2) as a radical, in the gas", "Loss of X from SnMe3X as a radical, in the gas", "Loss of NMe2 from Sn(NMe2)Z3 as a radical, in the gas", "Loss of NMe2 from Sn(NMe2)ₙMe₄₋ₙ as a radical, in the gas"], "method": {"program": "The DFT code, in Gaussian basis sets, with all electrons and scalar relativity (X2C).", "structures": "Shapes, conformers and spins were searched with the learned potential OrbMol-v2. The lowest few of each spin were then relaxed in PBE0-D3(BJ), which also gave the harmonic vibrations. That used x2c-TZVPPall on C and H, and the energies' basis on other atoms.", "energies": "Single points on those structures, each with a search for lower electronic states, in x2c-TZVPPall (quadruple zeta from K on) with added diffuse functions, and with no counterpoise correction. Open shells are unrestricted, and so is a singlet where that lowers it. Each species has the spin that is lowest in ωB97M-V, which is the main method. ωB97M(2) is a double hybrid.", "CCSD(T)": "On restricted Hartree–Fock orbitals, in x2c-TZVPPall, plus MP2's change on going to x2c-QZVPPall with added diffuse functions. Hf to Hg instead have cc-pwCVTZ-PP and cc-pwCVQZ-PP, with core potentials. The valence is correlated, with any shells just under it, and the rest is frozen. It isn't extrapolated to a complete basis.", "thermal_terms": "An ideal gas at 1 bar, of rigid rotors with PBE0-D3(BJ)'s unscaled harmonic vibrations. The entropy of modes under about 100 cm⁻¹ is damped by Grimme's formula. Only one conformer counts, so entropies and free energies of floppy molecules are rough. All the methods share these terms, and the spin–orbit shift.", "charges_and_bond_orders": "Intrinsic charges and spin populations come from the DFT code's own form of intrinsic atomic orbitals, and bond orders are Wiberg–Mayer indices in similar orbitals.", "spin_orbit_coupling": "Its shift is that of self-consistent two-component PBE0, in a triple-zeta basis with spin–orbit core potentials on heavy atoms. A light degenerate radical has its first-order lowering instead, and a free F, Cl or Br atom has its hydride's shift plus that lowering (an atom's from the DFT code's built-in PBE atom)."}, "check_against_measurements": "This reaction counts as unchecked, as the check had too few cases like it. On 36 measured main-group bond enthalpies (nearly all to H, halogens or alkyls, and none of them to Ga or In), ωB97M-V is off by a mean of 10 kJ/mol (3.1%), and passes the marks that were set beforehand.", "check_of_the_search": "Of 139 random reactions that were searched again, with 2.5 times the effort and other random starts, 0 of 263 species and 2 of 32 saddles came out over 4 kJ/mol lower. The largest fall in a barrier was 41 kJ/mol (13%). The reaction enthalpies moved by a mean of 0.1 kJ/mol (0.04%). That leaves out 1 whose repeat hadn't ended.", "products_less_reactants": {"enthalpy_at_298_K_kJ_per_mol": {"ωB97M-V": 264.8, "PBE0-D3(BJ)": 251.1, "r²SCAN-D4": 236.7, "ωB97M(2)": 274.0, "CCSD(T)": 273.9}, "agreement": "The 5 values agree on its sign. They span 37 kJ/mol, or 14% of ωB97M-V's.", "its_parts_kJ_per_mol": {"ωB97M-V electronic energy": 276.7, "spin–orbit shift": -0.3, "PBE0-D3(BJ) zero-point energy": -13.2, "heating to 298 K": 1.8}, "PBE0-D3(BJ)_entropy_at_298_K_J_per_mol_K": 180, "ωB97M-V_Gibbs_energy_at_1_bar_kJ_per_mol": {"298 K": 211, "500 K": 174, "700 K": 137}, "D3(BJ)_dispersion's_part_of_PBE0's_value_kJ_per_mol": 14.6}, "the_broken_bond_in_PBE0-D3(BJ)": {"ligand": "NMe2", "distances_Å": {"Sn–N": 2.046}, "bond_order": 0.78, "relaxed_force_constant_N_per_m": 250, "ligand's_intrinsic_charge_e": -0.4, "ligand's_Bader_charge_e": -0.58, "electronic_energy_to_part_the_unrelaxed_fragments_kJ_per_mol": 268, "their_relaxation_afterwards_kJ_per_mol": {"the rest": -4, "the ligand": -2}}, "ceilings_on_the_rate": {"method": "A rough ceiling, as no path was searched: the equilibrium constant, times the rate at which the two products would rejoin if every collision of hard spheres 5 Å across did so, and at most kT/h. A barrier to rejoining, a change of spin or the need to line up makes the real rate lower, perhaps by powers of ten. It's the forward rate alone, in the high-pressure limit, so a small molecule at a reactor's pressure can be far slower, and a surface far faster. The rates aren't checked against measurements, and an error of 10 kJ/mol changes one 8-fold at 300 °C. The methods share their entropies, whose error can be tenfold too, and isn't in the spread.", "200 °C": {"log10_of_the_rate_per_s": {"ωB97M-V": -9.9, "PBE0-D3(BJ)": -8.4, "r²SCAN-D4": -6.8, "ωB97M(2)": -10.9, "CCSD(T)": -10.9}, "spread_across_methods_in_powers_of_ten": 4.1, "in_ωB97M-V": {"set_by": "the products' parting", "ΔH_kJ_per_mol": 263, "log10_of_the_prefactor_of_exp(−ΔH/RT)_per_s": 19.2}}, "300 °C": {"log10_of_the_rate_per_s": {"ωB97M-V": -4.8, "PBE0-D3(BJ)": -3.6, "r²SCAN-D4": -2.2, "ωB97M(2)": -5.6, "CCSD(T)": -5.6}, "spread_across_methods_in_powers_of_ten": 3.4, "in_ωB97M-V": {"set_by": "the products' parting", "ΔH_kJ_per_mol": 262, "log10_of_the_prefactor_of_exp(−ΔH/RT)_per_s": 19.1}}, "400 °C": {"log10_of_the_rate_per_s": {"ωB97M-V": -1.3, "PBE0-D3(BJ)": -0.2, "r²SCAN-D4": 0.9, "ωB97M(2)": -2.0, "CCSD(T)": -2.0}, "spread_across_methods_in_powers_of_ten": 2.9, "in_ωB97M-V": {"set_by": "the products' parting", "ΔH_kJ_per_mol": 261, "log10_of_the_prefactor_of_exp(−ΔH/RT)_per_s": 19.0}}}, "species": [{"species": "SnMe3(NMe2)", "name": "(dimethylamido)trimethyltin", "formula": "C5H15NSn", "spin": "singlet", "starts_relaxed": {"by the learned potential": 24, "by DFT, until clearly higher": 2}, "in_PBE0-D3(BJ)": {"bonds_to_the_centre": [{"ligand": "Me", "count": 2, "distances_Å": {"Sn–C": 2.14}, "bond_order": 0.88, "relaxed_force_constant_N_per_m": 217, "ligand's_intrinsic_charge_e": -0.28}, {"ligand": "Me", "count": 1, "distances_Å": {"Sn–C": 2.152}, "bond_order": 0.84, "relaxed_force_constant_N_per_m": 205, "ligand's_intrinsic_charge_e": -0.3}, {"ligand": "NMe2", "count": 1, "distances_Å": {"Sn–N": 2.046}, "bond_order": 0.78, "relaxed_force_constant_N_per_m": 250, "ligand's_intrinsic_charge_e": -0.4}], "angles_degrees": {"C–Sn–C": [111, 113], "C–Sn–N": [105, 110]}, "centre's_charge_e": {"intrinsic": 1.27, "Bader": 1.74}, "dipole_moment_D": 1.0, "highest_filled_level_eV": -5.69, "orbital_gap_eV": 5.3, "zero_point_energy_kJ_per_mol": 496.2, "entropy_at_298_K_J_per_mol_K": 472, "strongest_harmonic_infrared_bands_[cm⁻¹,km/mol]": [[776, 171], [988, 85], [1230, 75], [2927, 226], [3003, 139]], "atoms_Å": "Sn 0.000 0.000 0.000; C 0.505 -1.216 -1.688; H -0.397 -1.445 -2.255; H 1.206 -0.692 -2.337; H 0.965 -2.149 -1.362; C -0.687 1.951 -0.549; H 0.029 2.429 -1.218; H -0.808 2.578 0.334; H -1.647 1.870 -1.060; C 1.632 0.109 1.399; H 1.334 0.680 2.278; H 2.495 0.595 0.943; H 1.921 -0.894 1.714; C -1.492 -2.319 1.162; N -1.614 -0.915 0.862; C -2.289 -0.203 1.918; H -1.000 -2.850 0.343; H -2.484 -2.772 1.290; H -0.925 -2.530 2.087; H -2.396 0.855 1.665; H -1.778 -0.265 2.895; H -3.301 -0.603 2.064"}}, {"species": "SnMe3", "name": "trimethyltin", "formula": "C3H9Sn", "spin": "doublet", "⟨S²⟩_in_ωB97M-V": 0.752, "starts_relaxed": {"by the learned potential": 16, "by DFT, until clearly higher": 1}, "in_PBE0-D3(BJ)": {"bonds_to_the_centre": [{"ligand": "Me", "count": 3, "distances_Å": {"Sn–C": 2.164}, "bond_order": 0.91, "relaxed_force_constant_N_per_m": 194, "ligand's_intrinsic_charge_e": -0.28}], "angles_degrees": {"C–Sn–C": [108]}, "centre's_charge_e": {"intrinsic": 0.84, "Bader": 1.14}, "centre's_intrinsic_spin_population": 0.81, "dipole_moment_D": 0.38, "highest_filled_level_eV": -5.3, "orbital_gap_eV": 2.93, "zero_point_energy_kJ_per_mol": 280.2, "entropy_at_298_K_J_per_mol_K": 373, "strongest_harmonic_infrared_bands_[cm⁻¹,km/mol]": [[513, 70], [776, 134], [3052, 39], [3145, 23], [3166, 16]], "atoms_Å": "Sn 0.000 0.000 0.000; C 1.465 -0.328 1.559; H 2.473 -0.183 1.174; H 1.284 0.391 2.361; H 1.377 -1.337 1.961; C -1.965 -0.223 0.880; H -2.063 0.494 1.698; H -2.096 -1.230 1.273; H -2.740 -0.026 0.140; C 0.196 2.050 -0.667; H -0.552 2.279 -1.426; H 0.046 2.709 0.191; H 1.188 2.225 -1.080"}}, {"species": "NMe2", "name": "dimethylaminyl radical", "formula": "C2H6N", "smiles": "C[N]C", "spin": "doublet", "⟨S²⟩_in_ωB97M-V": 0.754}], "run_times": ["search over shapes, conformers and spins, with the learned potential OrbMol-v2, 3 runs (9 to 22 atoms): 11 to 167 s each on 4 vCPUs (AMD EPYC).", "PBE0-D3(BJ) relaxations and vibrations, in the DFT code (22 atoms): 275 s on 8 vCPUs (AMD EPYC).", "single points in four functionals, with PBE0's charges and bond orders, in the DFT code (22 atoms): 177 s on 8 vCPUs (AMD EPYC).", "PBE0-D3(BJ) relaxations and vibrations, in the DFT code, 2 runs (9 to 13 atoms): 16 to 248 s each on 4 vCPUs (AMD EPYC).", "single points in four functionals, with PBE0's charges and bond orders, in the DFT code, 2 runs (9 to 13 atoms): 31 to 102 s each on 4 vCPUs (AMD EPYC).", "PBE0 single points without and with spin–orbit coupling, in the DFT code (22 atoms): 16 s on 8 vCPUs (AMD EPYC).", "CCSD(T) in a triple-zeta basis, and MP2 in a quadruple-zeta one, in the DFT code (22 atoms): 309 s on 32 vCPUs (AMD EPYC).", "PBE0 single points without and with spin–orbit coupling, in the DFT code, 2 runs (9 to 13 atoms): 23 to 35 s each on 4 vCPUs (AMD EPYC).", "CCSD(T) in a triple-zeta basis, and MP2 in a quadruple-zeta one, in the DFT code (13 atoms): 183 s on 16 vCPUs (AMD EPYC).", "CCSD(T) in a triple-zeta basis, and MP2 in a quadruple-zeta one, in the DFT code (9 atoms): 28 s on 8 vCPUs (AMD EPYC).", "PBE0-D3(BJ) single points of the two unrelaxed fragments, in the DFT code (13 atoms): 8 s on 8 vCPUs (AMD EPYC)."]}